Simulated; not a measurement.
{"formula": "Hf5CrSb2", "space_group": "I4/mcm", "property": "relaxed structure and formation energy", "method": {"name": "r²SCAN", "program": "dft", "known_error": "On magnetic metals in our tests, it missed measured formation enthalpies by 0.08 eV per atom and volumes by 2% on average. Its competing phases and elements may have used any of our builds. Put on one zero, their energies agreed within 0.13 meV per atom in nine of ten, but about one magnetic run in fifty ended in another state."}, "notes": ["A learned potential took the relaxation's first steps, and DFT finished it. No distortion of lower symmetry was looked for, except any that an order of spins or orbitals brings, so the crystal may be unstable against one.", "The values with spin–orbit coupling rest on a further run, with no atom moved and the spins started along c. All the others leave it out.", "The hull is built from a list of measured and predicted phases of these elements, in the same method. Most of those were relaxed by a learned potential and then loosely by DFT, which in a few left the potential's cell as it was.", "In our tests the cohesive energies of 22 transition metals missed by 0.4 eV per atom on average, and a compound carries its elements' errors in proportion.", "The states at the Fermi level are averaged over about 0.1 eV.", "A label such as Hf1 counts that element's sites, in the structure's order.", "Our list of phases has no other structure of this formula, so none was compared.", "r²SCAN puts the magnetic metals Cr, Fe and Co too low in energy beside many of their compounds, so one that has been made can seem unstable, most of all where that element is among its competing phases. In our tests, the formation energies of CoSb, Co₂P, Zr₂Co, HfCo₂, FeGe, FeSi and Cr₃Si lay about 0.1 to 0.2 eV per atom above measured ones, but those of Pt's alloys with Cr or Fe (CrPt₃, FePt, FePt₃ and Fe₃Pt) lay about as far below.", "r²SCAN can give a metal moments that are too large, or that the real one lacks, and can choose the wrong order."], "caution": "Some of these results are doubtful; see the notes after them.", "values": {"formation_energy_eV_per_atom": -0.4, "energy_above_hull_meV_per_atom": 16, "cohesive_energy_eV_per_atom": 5.45, "band_gap_eV": 0.0, "states_at_fermi_level_per_eV_per_atom": 0.6, "unenhanced_sommerfeld_coefficient_mJ_per_K2_per_mol_of_atoms": 1.41, "density_g_per_cm3": 11.84, "volume_Å3_per_atom": 20.83, "magnetic_order": "antiferromagnetic", "kind_of_order_is_decided_in_this_method": true, "net_moment_μB_per_formula_unit": 0.0, "formation_energy_with_spin_orbit_eV_per_atom": -0.403, "band_gap_with_spin_orbit_eV": 0.0, "states_at_fermi_level_with_spin_orbit_per_eV_per_atom": 0.62, "dimensions_of_bonding": 3, "is_polar": false, "nearest_neighbours_Å": {"Cr–Cr": 2.77, "Hf–Hf": 2.77, "Hf–Cr": 2.79, "Hf–Sb": 2.88}, "neighbours": {"Hf1": "10 Hf (2 at 2.77 and 8 at 3.59 Å) and 4 Sb at 2.88 Å", "Hf2": "2 Cr at 2.79 Å, 4 Sb (1 at 2.93, 1 at 2.96 and 2 at 3.26 Å) and 9 Hf at 3.21 to 3.59 Å", "Cr": "2 Cr at 2.77 Å and 8 Hf at 2.79 Å", "Sb": "10 Hf at 2.88 to 3.26 Å"}, "shortest_distances_of_other_pairs_Å": {"Sb–Sb": 3.87}, "lowest_mixture_of_other_formulas": [{"formula": "Hf3Sb", "space_group": "I-4", "share_of_atoms": 0.5, "formation_energy_eV_per_atom": -0.439, "structure_is_from": "the Materials Project"}, {"formula": "Hf2Sb", "space_group": "Pnnm", "share_of_atoms": 0.375, "formation_energy_eV_per_atom": -0.524, "structure_is_by_analogy": true}, {"formula": "Cr", "share_of_atoms": 0.125}], "energy_above_that_mixture_meV_per_atom": 16}, "structure": {"cell": {"a": 10.969, "c": 5.541}, "sites": [["Hf", "4b", 0, 0.5, 0.25], ["Hf", "16k", 0.0742, 0.2075, 0], ["Cr", "4a", 0, 0, 0.25], ["Sb", "8h", 0.1628, 0.6628, 0]], "relaxed_in": "r²SCAN", "before_relaxation": {"source": "a calculated one, made by putting other elements into a structure from the Materials Project or the Crystallography Open Database and relaxing it with the learned potential PET-OMat", "space_group": "I4/mcm", "cell": {"a": 10.997, "c": 5.552}, "sites": [["Hf", "4b", 0, 0.5, 0.25], ["Hf", "16k", 0.0718, 0.2026, 0], ["Cr", "4a", 0, 0, 0.25], ["Sb", "8h", 0.1632, 0.6632, 0]]}}, "notes_on_the_results": {"notes": ["The formation energy is relative to hcp Hf, antiferromagnetic bcc Cr and rhombohedral Sb.", "Against the structure on which the magnetic orders were first compared, the lowest one's relaxation strains the crystal by up to 1.1% and shifts atoms by up to 0.06 Å."]}, "run_times": {"relaxation_and_ground_state": ["The learned potential PET-OMat, first guess at the structure, which DFT may not use (16 atoms): 10 s on 4 vCPUs (Intel Xeon).", "r²SCAN single point, 13 runs: from 14 s (16 atoms, 160 k-points, light settings) to 6.2 min (32 atoms, 80 k-points, spin-polarised, light settings) on 4 vCPUs, summing to 21 min.", "r²SCAN single point, 9 runs (spin-polarised): from 24 s (16 atoms, 160 k-points, light settings) to 3.5 min (32 atoms, 108 k-points, light settings) on 16 vCPUs, summing to 15 min.", "r²SCAN single point (16 atoms, 320 k-points, spin-polarised): 5 s on one H100 GPU.", "r²SCAN relaxation, 2 runs (spin-polarised): 31 s (16 atoms, 160 k-points, 5 steps) and 1.9 min (32 atoms, 72 k-points, 6 steps) on 16 vCPUs (AMD EPYC).", "r²SCAN relaxation, 2 runs (16 atoms, 160 k-points, spin-polarised): 5 s (5 steps) and 7 s (6 steps) on one H100 GPU.", "r²SCAN single point with band energies (32 atoms, 160 k-points, bands at 60 k-points, spin-polarised): 5.8 min on 16 vCPUs (Intel Xeon).", "r²SCAN single point with density of states (32 atoms, 32 k-points, 256-point k-mesh for the density of states, spin-polarised): 4.2 min on 4 vCPUs (Intel Xeon 6975P-C).", "r²SCAN+SOC single point with density of states (32 atoms, 32 k-points, 256-point k-mesh for the density of states): 83 s on one H100 GPU.", "Together these used 7.9 vCPU-hours and 99 s of an H100."]}}